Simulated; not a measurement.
{"formula": "TbTmS2Cl2", "space_group": "Pmm2", "property": "effective masses", "method": {"name": "r²SCAN+rVV10 without spin–orbit coupling or phonons, as the bare bands' conductivity masses, averaged over each edge's carriers at 300 K", "program": "Our DFT code and BoltzTraP2 26.3.1", "known_error": "We have no test with 4f electrons in the core, and in our tests against HSE06 with spin–orbit coupling, r²SCAN's mean masses were 8% off for the electrons of 12 semiconductors and 13% off for the holes of nine, which were mostly too light."}, "notes": ["The layers lie in the ab plane.", "A carrier's mass is the harmonic mean over directions.", "The distance to the next band is the least at one k-point, among the states within 0.1 eV of the edge.", "Real 4f levels, which are left out, can lie within the gap, and then take the place of a band edge.", "Values are capped at 50 mₑ. A heavier mass is only rough, and the interpolation's noise can make it far too light.", "Coordinates of k are in the reciprocal axes of the conventional cell.", "The remaining notes are on the crystal's structure and ground state.", "Tb and Tm are calculated as trivalent, with their 4f electrons held in the core, so those moments and levels are left out. Their PAW files are pslibrary's, regenerated with an added f projector that was set by agreement with VASP.", "Tm's empty 4f level may really lie below the conduction band, and narrow the gap.", "The gap in r²SCAN+rVV10 is usually too narrow, unless a real 4f level lies inside it."], "caution": "The crystal's structure or ground state is in some doubt; see the notes after the results.", "structure": {"cell": {"a": 3.957, "b": 5.314, "c": 7.433}, "sites": [["Tb", "1a", 0, 0, 0], ["Tm", "1d", 0.5, 0.5, 0.3101], ["S", "1b", 0, 0.5, 0.0626], ["S", "1c", 0.5, 0, 0.2573], ["Cl", "1b", 0, 0.5, 0.5416], ["Cl", "1c", 0.5, 0, 0.7604]], "relaxed_in": "r²SCAN+rVV10", "starting_structure": "a calculated one from the Open Quantum Materials Database"}, "values": {"electron_mass_mₑ": 0.89, "electron_masses_by_direction_mₑ": {"along a": 0.64, "along c": 0.89, "along b": 1.5}, "electron_mass_within_layers_mₑ": 0.89, "electron_density_of_states_mass_mₑ": 1.1, "effective_density_of_conduction_states_at_300_K_per_cm3": 2.9e+19, "conduction_bottom_at": "Γ", "distance_to_the_next_conduction_band_eV": 0.19, "hole_mass_mₑ": 0.56, "hole_masses_by_direction_mₑ": {"along b": 0.22, "along a": 1.2, "along c": "over 50"}, "hole_mass_within_layers_mₑ": 0.37, "hole_density_of_states_mass_mₑ": 2.0, "effective_density_of_valence_states_at_300_K_per_cm3": 6.9e+19, "valence_top_at": "zone-boundary point k = (0, 0, 0.5)", "distance_to_the_next_valence_band_eV": 0.02}, "ground_state": {"method": "r²SCAN+rVV10", "program": "our DFT code", "energy_above_hull_meV_per_atom": 20, "magnetic_order_without_4f_moments": "none"}, "notes_on_the_results": {"notes": ["The valence band comes within 0.02 eV of its top at Γ too.", "Holes, whose edge lies at the zone-boundary point k = (0, 0, 0.5): 0.22 mₑ along b, 1.23 along a and over 380 along c, with a harmonic mean of 0.56. Within the layers the mass runs from 0.22 mₑ along b to 1.23 along a, with a harmonic mean of 0.37. Their band comes within 0.02 eV of that edge at Γ, where the gap counts as direct. Their density-of-states mass, with all bands and valleys, is 1.96 mₑ. At the edge's own wavevector, the next band lies 0.09 eV lower. Among the states within 0.1 eV of the edge, that vertical distance falls to about 0.02 eV.", "The remaining notes are on the crystal's structure and ground state.", "The crystal's relaxation moved far from the starting structure."]}, "run_times": {"this_property": ["Our DFT code, r²SCAN+rVV10 single point with band energies, 2 runs (6 atoms, 72 k-points): 16 s (bands at 1 k-point) and 24 s (bands at 72 k-points) on 4 vCPUs (Intel Xeon).", "Our DFT code, r²SCAN+rVV10 single point with band energies, 5 runs (6 atoms, 72 k-points): from 9 s (bands at 258 k-points) to 15 s (bands at 320 k-points) on 16 vCPUs (Intel Xeon), summing to 63 s.", "BoltzTraP2, band interpolation and Boltzmann transport (6 atoms, 5 bands, 826 irreducible k-points): 45 s on 4 vCPUs (AMD EPYC).", "Together these used 22 vCPU-minutes."]}}